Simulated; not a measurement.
{"formula": "C14H8N2", "space_group": "C2/c", "property": "effective masses", "method": {"name": "r²SCAN+rVV10 without spin–orbit coupling or phonons, as the bare bands' conductivity masses, averaged over each edge's carriers at 300 K", "program": "The DFT code and BoltzTraP2 26.3.1", "known_error": "We have no test on crystals of molecules or on bands as narrow as its electrons', whose masses depend strongly on the functional, and whose real carriers often hop as small polarons."}, "notes": ["A carrier's mass is the harmonic mean over directions.", "The distance to the next band is the least at one k-point, among the states within 0.1 eV of the edge.", "Coordinates of k are in the reciprocal axes of the conventional cell.", "The remaining notes are on the crystal's structure and ground state.", "In a crystal of molecules, the gap in r²SCAN+rVV10 was typically 35 to 45% narrower than by G₀W₀ in our tests."], "structure": {"cell": {"a": 15.629, "b": 3.778, "c": 16.527, "beta": 102.43}, "sites": [["C", "8f", 0.03, 0.2583, 0.1099], ["C", "8f", 0.0412, 0.4908, 0.7819], ["C", "8f", 0.0444, 0.396, 0.3641], ["C", "8f", 0.1194, 0.3714, 0.7633], ["C", "8f", 0.1229, 0.4019, 0.424], ["C", "8f", 0.1971, 0.366, 0.8229], ["C", "8f", 0.1992, 0.4801, 0.9032], ["H", "8f", 0.119, 0.2741, 0.7016], ["H", "8f", 0.1222, 0.3107, 0.486], ["H", "8f", 0.2566, 0.2698, 0.8069], ["H", "8f", 0.2603, 0.4747, 0.9487], ["N", "8f", 0.0879, 0.1389, 0.0856]], "relaxed_in": "r²SCAN+rVV10", "starting_structure": "a measured one from the Crystallography Open Database"}, "values": {"electron_mass_mₑ": 5.0, "electron_masses_by_direction_mₑ": {"normal to the ab plane": 3.5, "along b": 3.8, "along a": 18}, "electron_density_of_states_mass_mₑ": 5.4, "effective_density_of_conduction_states_at_300_K_per_cm3": 3.1e+20, "conduction_bottom_at": "near k = (0, 0.51, 0)", "distance_to_the_next_conduction_band_eV": 0.0, "hole_mass_mₑ": 2.5, "hole_masses_by_direction_mₑ": {"along b": 1.1, "at 7° from [101]": 3.7, "at 10° from [10−1]": 37}, "hole_density_of_states_mass_mₑ": 4.1, "effective_density_of_valence_states_at_300_K_per_cm3": 2.1e+20, "valence_top_at": "Γ", "distance_to_the_next_valence_band_eV": 0.0}, "ground_state": {"method": "r²SCAN+rVV10", "program": "dft", "energy_above_hull_meV_per_atom": 256, "magnetic_order": "none"}, "notes_on_the_results": {"notes": ["The remaining notes are on the crystal's structure and ground state.", "Its volume ends 6% smaller than in the measured structure from which it began. The calculation leaves out thermal and zero-point expansion."]}, "run_times": {"this_property": ["r²SCAN+rVV10 single point with band energies, 6 runs (48 atoms, 24 k-points): from 10 s (bands at 21 k-points) to 52 s (bands at 320 k-points) on 16 vCPUs (Intel Xeon), summing to 3.0 min.", "BoltzTraP2, band interpolation and Boltzmann transport (48 atoms, 5 bands, 433 irreducible k-points): 17 s on 4 vCPUs (AMD EPYC).", "Together these used 50 vCPU-minutes."]}}